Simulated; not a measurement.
{"formula": "Ca3Co4P4", "space_group": "I-43m", "property": "band gap", "method": {"name": "HSE06, without phonons or spin–orbit coupling", "program": "dft", "known_error": "In our tests HSE06 closed several narrow gaps, of up to 0.3 eV, and an optical one of 0.75 eV. A zero can also be false where the real crystal has a lower symmetry."}, "notes": ["The run keeps the crystal's symmetry, so it could miss a gap that needs orbitals or charges to order.", "The remaining notes are on the crystal's structure and ground state.", "r²SCAN puts the magnetic metals Cr, Fe and Co too low in energy beside many of their compounds, so one that has been made can seem unstable, most of all where that element is among its competing phases.", "r²SCAN can give a metal moments that are too large, or that the real one lacks, and can choose the wrong order."], "caution": "Some of these results are doubtful; see the notes after them.", "structure": {"cell": {"a": 6.967}, "sites": [["Ca", "6b", 0, 0.5, 0.5], ["Co", "8c", 0.1343, 0.1343, 0.1343], ["P", "8c", 0.315, 0.315, 0.315]], "relaxed_in": "r²SCAN", "starting_structure": "a calculated one from the Alexandria database"}, "values": {"band_gap_eV": 0.0, "sizes_of_the_largest_moments_within_atomic_spheres_μB": {"Co": 1.06}}, "ground_state": {"method": "r²SCAN", "program": "dft", "energy_above_hull_meV_per_atom": 42, "band_gap_eV": 0.0, "magnetic_order": "ferromagnetic", "kind_of_order_is_decided_in_this_method": false}, "notes_on_the_results": {"notes": ["Neither spin has a gap at the Fermi level in HSE06.", "HSE06's run for the gap ends with other moments than the ground state's: the net moment per formula unit goes from 2.02 to 3.72 μB.", "The remaining notes are on the crystal's structure and ground state.", "The magnetic order is undecided, since the lowest states are too close to rank with confidence."]}, "run_times": {"this_property": ["HSE06 single point with band energies (11 atoms, 5×5×5 k-mesh, bands at 5 k-points, spin-polarised): 80 s on 16 vCPUs (AMD EPYC).", "HSE06 single point (11 atoms, 5×5×5 k-mesh, spin-polarised): 63 s on 16 vCPUs (AMD EPYC).", "Together these used 38 vCPU-minutes."]}}